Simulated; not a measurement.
{"formula": "La6PdAu", "space_group": "I4/mmm", "property": "plasma frequency and Fermi velocity", "method": {"name": "r²SCAN", "program": "The DFT code and BoltzTraP2 26.3.1", "known_error": "In our tests on 28 metals, its plasma frequencies missed the measured ones by 13% in the median and were mostly too high, most of all in the magnets Fe and FeSn, at 1.7 and 2.6 times the measured."}, "notes": ["BoltzTraP2 interpolated the bands from 1391 irreducible k-points. The sums over the Fermi surface are at 300 K, without spin–orbit coupling. The plasma frequency is Drude's, unscreened. All electrons are taken to have one mean free path λ, which isn't calculated. Correlations that make electrons heavier are left out."], "structure": {"cell": {"a": 5.344, "c": 16.977}, "sites": [["La", "4e", 0, 0, 0.227], ["La", "8g", 0, 0.5, 0.1047], ["Pd", "2a", 0, 0, 0], ["Au", "2b", 0, 0, 0.5]], "relaxed_in": "r²SCAN", "starting_structure": "a calculated one from the Alexandria database"}, "values": {"plasma_frequency_eV": 3.2, "rms_fermi_velocity_1e5_m_per_s": 3.17, "resistivity_times_mean_free_path_1e-16_ohm_m2": 16.6, "lowest_plasma_frequency_eV": 2.9, "highest_plasma_frequency_eV": 3.35, "resistivity_times_mean_free_path_along_best_axis_1e-16_ohm_m2": 15.6, "resistivity_times_mean_free_path_along_worst_axis_1e-16_ohm_m2": 19.1}, "ground_state": {"method": "r²SCAN", "program": "dft", "energy_above_hull_meV_per_atom": 82, "magnetic_order": "none"}, "notes_on_the_results": {"notes": ["The plasma frequency is 3.35 eV in the ab plane and 2.90 along c, with a root mean square of 3.20. On their own k-mesh, these sums have 1.18 states per eV and atom at the Fermi level.", "The resistivity times λ is 15.6 × 10⁻¹⁶ Ω m² in the ab plane and 19.1 along c, with a harmonic mean of 16.6."]}, "run_times": {"this_property": ["r²SCAN single point with band energies, 2 runs (8 atoms, 243 k-points): 29 s (bands at 38 k-points) and 43 s (bands at 89 k-points) on 4 vCPUs (Intel Xeon).", "r²SCAN single point with band energies, 7 runs (8 atoms, 243 k-points): from 8 s (bands at 210 k-points) to 42 s (bands at 1,391 k-points) on 16 vCPUs (AMD EPYC), summing to 2.0 min.", "BoltzTraP2, band interpolation and Boltzmann transport, 5 runs (8 atoms, 8 bands): from 3 s (38 irreducible k-points) to 13 s (1,391 irreducible k-points) on 4 vCPUs (Intel Xeon), summing to 26 s.", "Together these used 39 vCPU-minutes."]}}